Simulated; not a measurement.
{"formula": "VCoRhGe", "space_group": "I-4m2", "property": "Bader charges", "method": {"name": "r²SCAN, with Bader's analysis of the density", "program": "our DFT code", "known_error": "In our tests on over 100 crystals, our DFT code's and VASP's mean charges of an element differed by 0.01 e in the median, and by about 0.3 e at most, in perchlorates, where our DFT code's match a calculation with all the electrons."}, "notes": ["A Bader charge is not an oxidation state: in a salt it's usually smaller, and in an alloy it also counts how the atoms share the space.", "Our own script averages the atoms' charges, and gives any maximum of the density on a bond between two like atoms of a non-metal or metalloid to those atoms.", "Electrons between the atoms, as in an electride, count as an atom's unless the density has a maximum there.", "The remaining notes are on the crystal's structure and ground state.", "r²SCAN puts the magnetic metals Cr, Fe and Co too low in energy beside many of their compounds, so one that has been made can seem unstable, most of all where that element is among its competing phases.", "r²SCAN can give a metal moments that are too large, or that the real one lacks, and can choose the wrong order."], "structure": {"cell": {"a": 3.795, "c": 7.032}, "sites": [["V", "2a", 0, 0, 0], ["Co", "2c", 0, 0.5, 0.25], ["Rh", "2d", 0, 0.5, 0.75], ["Ge", "2b", 0, 0, 0.5]], "relaxed_in": "r²SCAN", "starting_structure": "a calculated one from the Alexandria database"}, "values": {"mean_charges_e": {"V": 1.14, "Co": -0.18, "Rh": -0.84, "Ge": -0.12}, "mean_basin_volumes_Å3": {"V": 9.3, "Co": 11.6, "Rh": 16.0, "Ge": 13.7}}, "ground_state": {"method": "r²SCAN", "program": "our DFT code", "energy_above_hull_meV_per_atom": 89, "magnetic_order": "ferromagnetic"}, "run_times": {"this_property": ["Our DFT code, r²SCAN single point with Bader charges (4 atoms, 4,800 k-points, spin-polarised): 3.8 min on 4 vCPUs (AMD EPYC)."]}}